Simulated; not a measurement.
{"formula": "Cu5Au2Ga", "space_group": "I4/mmm", "property": "plasma frequency and Fermi velocity", "method": {"name": "r²SCAN", "program": "The DFT code and BoltzTraP2 26.3.1", "known_error": "In our tests on 28 metals, its plasma frequencies missed the measured ones by 13% in the median and were mostly too high, most of all in the magnets Fe and FeSn, at 1.7 and 2.6 times the measured."}, "notes": ["BoltzTraP2 interpolated the bands from 525 irreducible k-points. The sums over the Fermi surface are at 300 K, without spin–orbit coupling. The plasma frequency is Drude's, unscreened. All electrons are taken to have one mean free path λ, which isn't calculated. Correlations that make electrons heavier are left out."], "structure": {"cell": {"a": 4.241, "c": 11.877}, "sites": [["Cu", "2a", 0, 0, 0], ["Cu", "8g", 0, 0.5, 0.1121], ["Au", "4e", 0, 0, 0.2479], ["Ga", "2b", 0, 0, 0.5]], "relaxed_in": "r²SCAN", "starting_structure": "a calculated one from the Alexandria database"}, "values": {"plasma_frequency_eV": 7.83, "rms_fermi_velocity_1e5_m_per_s": 10.6, "resistivity_times_mean_free_path_1e-16_ohm_m2": 8.59, "lowest_plasma_frequency_eV": 7.68, "highest_plasma_frequency_eV": 7.91, "resistivity_times_mean_free_path_along_best_axis_1e-16_ohm_m2": 8.25, "resistivity_times_mean_free_path_along_worst_axis_1e-16_ohm_m2": 9.37}, "ground_state": {"method": "r²SCAN", "program": "dft", "energy_above_hull_meV_per_atom": 23, "magnetic_order": "none"}, "notes_on_the_results": {"notes": ["The plasma frequency is 7.91 eV in the ab plane and 7.68 along c, with a root mean square of 7.83. On their own k-mesh, these sums have 0.28 states per eV and atom at the Fermi level.", "The resistivity times λ is 8.25 × 10⁻¹⁶ Ω m² in the ab plane and 9.37 along c, with a harmonic mean of 8.59."]}, "run_times": {"this_property": ["r²SCAN single point with band energies, 2 runs (8 atoms, 400 k-points): 17 s (bands at 87 k-points) and 22 s (bands at 180 k-points) on 4 vCPUs (AMD EPYC).", "r²SCAN single point with band energies, 3 runs (8 atoms, 400 k-points): from 8 s (bands at 320 k-points) to 16 s (bands at 525 k-points) on 16 vCPUs (AMD EPYC), summing to 34 s.", "BoltzTraP2, band interpolation and Boltzmann transport, 3 runs (8 atoms, 5 bands): from 11 s (87 irreducible k-points) to 15 s (525 irreducible k-points) on 4 vCPUs (Intel Xeon), summing to 38 s.", "Together these used 14 vCPU-minutes."]}}